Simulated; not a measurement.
{"material": "amorphous SiO₂/largely crystalline HfO₂ with an oxide layer of 75% Mg and 25% Li", "family": "dipole layers between amorphous silica and largely crystalline hafnia", "design": {"dopant": "Mg", "codopant": "Li", "share": 25}, "added_cations_1e14_per_cm2": {"Li": 1.81, "Mg": 5.44}, "method": "Learned potentials made this structure. NEP89 quenched the two films, and PET-MAD relaxed them, and then, with every mass set to 25 u, melted the middle of the stack at 5000 K, held it at 3200 K for 4.5 ps, cooled it to 1400 K in 9 ps and then to 100 K, and relaxed it. r²SCAN at 500 eV (PAW, Γ point, dipole correction) then relaxed it for up to 12 steps, towards 0.12 eV/Å. Atoms tagged 0 stayed where the potentials put them, and those tagged 2 moved as one body. The undoped stacks' and crystalline oxides' values were calculated beforehand in the DFT code, with the same PAW files. A threshold shift is the vacuum step of a blank, which is the same stack with a layer of HfO₂, less this stack's.", "check_against_measurements": "This method missed its check: for six elements, differences between mean shifts were 0.32 V off, where 0.25 was allowed and predicting no change gives 0.44. That supports a large change's direction, and not its size. The other quantities are unchecked. No measured shift was compared for Li.", "limits": "There is no silicon channel, gate metal or fixed charge, and the layer was put at the interface by hand. The potentials have no explicit long-range electrostatics. PET-MAD's energies favour large dipoles more than r²SCAN's do, so it probably exaggerates differences between layers. The slab's free faces can set its gap. The melt's height is fixed by an assumed volume for each oxide, which the added thickness mostly repeats.", "note": "This is one small glass. Its step scatters from glass to glass by 0.6 to 1.2 V, depending on the layer, so only the mean of many is a prediction. A state's shares are as the DFT code divides it among the atoms, and another division would give other shares.", "zero_of_the_shifts": "The blank only adds HfO₂ to HfO₂, which should shift nothing, yet its vacuum step lies 0.26 ± 0.05 V from that of the stack with no layer, for an unknown cause. So the zero of these shifts is unsure by about that much, and those from the blank were mostly more negative than the measured ones.", "threshold_shift_of_all_cells_V": {"mean": -0.521, "standard_error": 0.086, "cells": 126, "mean_from_the_stack_with_no_layer": -0.262}, "r2SCAN": {"vacuum_step_hafnia_less_silica_eV": -0.102, "slab_gap_eV": 3.682, "highest_filled_state_shares": {"Si": 0.0, "O": 0.95, "Hf": 0.05, "Mg": 0.0, "Li": 0.0}, "lowest_empty_state_shares": {"Si": 0.12, "O": 0.63, "Hf": 0.09, "Mg": 0.14, "Li": 0.02}, "threshold_shift_V": -1.692, "largest_force_left_eV_per_angstrom": 0.099, "dopants": {"Li": {"effective_coordination_number": 3.39, "oxygen_bond_angstrom": 1.977, "share_of_its_oxygens_on_Si": 0.83, "share_of_its_oxygens_on_Hf": 0.33}, "Mg": {"effective_coordination_number": 4.18, "oxygen_bond_angstrom": 2.012, "share_of_its_oxygens_on_Si": 0.45, "share_of_its_oxygens_on_Hf": 0.59}}, "Si_O_Si_bridges": 41, "oxygens_on_one_Si": 15, "O_O_bonds": 0}, "structure_from_the_learned_potentials": {"cell_angstrom": [10.5, 10.5, 28.0], "elements": "Si O O Si O O Si O O O O O O O O O O O Si Si O Si O O O O Si Si O O Si O O Si Si O Si O Si Si O O O O Si Si O O O O O O O Si Si O O O Si Si Si O O Si O O O Si O O O Si O O O O Hf O O O O Hf O O O O Hf O O O O O O Hf O Hf O O Hf O O O O Hf Hf Hf Hf Hf O Hf Hf Hf Hf O Hf Hf Hf O Hf O O O O Hf O Hf O O O O O O O O O O Hf O O Hf O Hf O O O O Mg Mg O Mg Mg Li Li Mg O O Mg O O", "tags": "001001101000110110010000100110111011001001111000011011011100100101110101111211211112112222121222212212221121211121221122111221112212122211222112111111111111111", "positions_angstrom": [[9.808, 4.388, 6.107], [6.827, 3.411, 7.901], [6.671, 6.362, 14.973], [0.954, 9.727, 6.554], [6.502, 7.398, 5.558], [4.941, 7.307, 10.025], [3.008, 4.531, 9.336], [2.878, 5.903, 8.463], [8.465, 7.434, 9.947], [0.759, 0.532, 5.568], [5.803, 4.938, 6.11], [9.678, 7.114, 7.562], [3.124, 5.003, 10.903], [3.754, 1.427, 11.563], [9.866, 4.404, 7.722], [2.975, 8.333, 9.342], [6.893, 3.986, 12.968], [4.779, 7.23, 7.395], [6.358, 0.833, 6.542], [9.928, 1.56, 10.741], [8.28, 4.0, 5.712], [10.03, 7.358, 5.999], [0.396, 3.266, 5.614], [7.738, 0.859, 7.441], [5.999, 4.26, 10.462], [0.888, 8.255, 5.873], [6.811, 3.658, 6.304], [9.304, 6.22, 10.844], [2.558, 9.642, 11.48], [4.859, 0.7, 7.258], [0.053, 4.173, 9.174], [3.47, 7.482, 12.109], [6.506, 6.489, 12.084], [3.263, 0.778, 7.693], [5.79, 3.261, 9.205], [1.799, 5.937, 13.131], [3.914, 7.117, 8.738], [10.159, 9.804, 7.576], [5.244, 0.858, 11.09], [6.037, 6.415, 6.753], [4.265, 3.652, 8.72], [4.195, 2.531, 16.801], [5.772, 1.716, 9.789], [1.621, 3.747, 9.096], [3.248, 5.771, 12.352], [0.844, 1.93, 6.419], [7.196, 6.24, 7.912], [6.655, 10.052, 5.561], [10.175, 5.834, 5.432], [1.023, 1.234, 10.988], [0.006, 5.633, 9.944], [2.39, 1.992, 6.982], [9.702, 6.779, 12.288], [2.502, 0.671, 10.813], [7.415, 8.677, 5.955], [9.139, 1.341, 12.098], [9.847, 3.036, 10.081], [3.031, 0.769, 9.288], [9.21, 0.554, 8.088], [8.287, 7.394, 8.33], [5.402, 2.266, 15.697], [6.299, 2.237, 5.698], [8.869, 8.301, 5.311], [3.746, 8.54, 10.79], [10.222, 1.77, 7.619], [8.309, 4.998, 10.994], [5.05, 9.675, 10.83], [6.84, 4.943, 11.702], [7.6, 8.695, 7.598], [9.204, 0.517, 9.692], [2.43, 9.941, 7.222], [7.278, 6.875, 16.401], [6.214, 5.437, 19.092], [6.215, 9.446, 14.73], [2.981, 2.634, 18.949], [6.315, 9.013, 22.678], [2.74, 3.921, 17.554], [2.783, 0.05, 18.866], [2.817, 9.016, 22.68], [8.456, 3.106, 17.67], [7.934, 5.536, 17.019], [9.935, 9.501, 16.09], [4.714, 1.757, 14.375], [4.562, 6.61, 20.675], [10.103, 5.458, 18.847], [3.072, 7.793, 18.099], [4.56, 2.613, 22.252], [9.813, 6.574, 22.636], [1.064, 9.335, 20.866], [2.814, 3.761, 22.689], [2.939, 9.248, 15.0], [6.311, 1.32, 22.622], [0.861, 3.033, 17.407], [2.814, 10.45, 21.146], [1.056, 1.365, 20.666], [6.316, 10.451, 21.149], [4.56, 1.36, 20.666], [0.627, 8.26, 17.404], [9.815, 10.455, 21.152], [9.815, 9.018, 22.684], [6.158, 2.55, 18.826], [4.565, 9.333, 20.86], [8.064, 1.364, 20.67], [4.565, 7.867, 22.256], [9.971, 4.439, 17.134], [8.042, 1.285, 18.568], [1.061, 2.613, 22.256], [7.88, 0.181, 13.099], [6.308, 3.761, 22.679], [2.504, 9.458, 17.025], [6.551, 4.087, 17.715], [1.191, 6.724, 18.494], [8.066, 7.867, 22.257], [7.56, 8.97, 12.294], [6.312, 5.201, 21.155], [2.812, 5.202, 21.162], [4.606, 6.569, 18.528], [0.967, 0.193, 16.678], [1.064, 7.869, 22.261], [9.812, 1.322, 22.627], [9.589, 4.932, 15.046], [6.217, 3.686, 15.644], [6.465, 1.256, 16.387], [9.814, 5.204, 21.163], [8.067, 6.613, 20.674], [0.103, 6.326, 13.982], [9.806, 0.593, 19.105], [6.311, 10.5, 18.88], [8.065, 4.087, 20.869], [8.068, 9.336, 20.864], [2.832, 5.403, 19.024], [2.814, 6.574, 22.632], [8.392, 10.314, 17.193], [2.81, 1.319, 22.617], [1.063, 4.088, 20.874], [6.317, 6.571, 22.627], [6.54, 9.686, 16.744], [1.316, 5.495, 16.85], [4.559, 4.084, 20.864], [8.062, 2.615, 22.256], [9.811, 3.764, 22.688], [4.488, 1.26, 18.533], [4.47, 10.243, 16.907], [1.06, 6.616, 20.678], [6.082, 7.616, 17.313], [9.15, 10.429, 14.562], [1.086, 1.361, 18.618], [4.465, 10.366, 14.758], [4.552, 5.133, 17.112], [2.112, 8.586, 13.415], [6.724, 7.779, 13.633], [4.985, 5.279, 15.022], [5.072, 3.154, 13.051], [7.636, 4.592, 14.61], [4.248, 5.033, 13.316], [8.284, 8.08, 16.114], [6.629, 8.024, 10.862], [6.232, 1.06, 12.306], [0.418, 8.143, 14.544]]}, "structure_after_r2SCAN": {"cell_angstrom": [10.5, 10.5, 28.0], "elements": "Si O O Si O O Si O O O O O O O O O O O Si Si O Si O O O O Si Si O O Si O O Si Si O Si O Si Si O O O O Si Si O O O O O O O Si Si O O O Si Si Si O O Si O O O Si O O O Si O O O O Hf O O O O Hf O O O O Hf O O O O O O Hf O Hf O O Hf O O O O Hf Hf Hf Hf Hf O Hf Hf Hf Hf O Hf Hf Hf O Hf O O O O Hf O Hf O O O O O O O O O O Hf O O Hf O Hf O O O O Mg Mg O Mg Mg Li Li Mg O O Mg O O", "tags": "001001101000110110010000100110111011001001111000011011011100100101110101111211211112112222121222212212221121211121221122111221112212122211222112111111111111111", "positions_angstrom": [[9.808, 4.388, 6.107], [6.827, 3.411, 7.901], [6.959, 6.452, 14.852], [0.954, 9.727, 6.554], [6.502, 7.398, 5.558], [4.958, 7.342, 9.996], [3.018, 4.532, 9.328], [2.878, 5.903, 8.463], [8.526, 7.505, 9.921], [0.759, 0.532, 5.568], [5.803, 4.938, 6.11], [9.678, 7.114, 7.562], [3.195, 5.004, 10.875], [3.77, 1.443, 11.539], [9.866, 4.404, 7.722], [2.97, 8.334, 9.318], [7.027, 4.064, 12.842], [4.779, 7.23, 7.395], [6.358, 0.833, 6.542], [9.922, 1.602, 10.741], [8.28, 4.0, 5.712], [10.03, 7.358, 5.999], [0.396, 3.266, 5.614], [7.738, 0.859, 7.441], [5.984, 4.301, 10.43], [0.888, 8.255, 5.873], [6.811, 3.658, 6.304], [9.348, 6.267, 10.795], [2.59, 9.668, 11.439], [4.859, 0.7, 7.258], [0.075, 4.203, 9.17], [3.485, 7.508, 12.059], [6.594, 6.576, 11.98], [3.263, 0.778, 7.693], [5.791, 3.277, 9.198], [1.878, 5.823, 13.045], [3.914, 7.117, 8.738], [10.159, 9.804, 7.576], [5.261, 0.876, 11.07], [6.037, 6.415, 6.753], [4.265, 3.652, 8.72], [4.514, 2.683, 16.672], [5.784, 1.733, 9.769], [1.634, 3.749, 9.082], [3.336, 5.797, 12.307], [0.844, 1.93, 6.419], [7.196, 6.24, 7.912], [6.655, 10.052, 5.561], [10.175, 5.834, 5.432], [1.019, 1.242, 10.976], [0.071, 5.675, 9.919], [2.39, 1.992, 6.982], [9.725, 6.752, 12.27], [2.506, 0.703, 10.801], [7.415, 8.677, 5.955], [9.114, 1.465, 12.084], [9.87, 3.074, 10.074], [3.039, 0.784, 9.278], [9.21, 0.554, 8.088], [8.287, 7.394, 8.33], [5.663, 2.406, 15.52], [6.299, 2.237, 5.698], [8.869, 8.301, 5.311], [3.768, 8.558, 10.751], [10.222, 1.77, 7.619], [8.306, 5.077, 10.783], [5.066, 9.695, 10.788], [6.894, 5.025, 11.591], [7.6, 8.695, 7.598], [9.207, 0.546, 9.69], [2.43, 9.941, 7.222], [7.572, 6.993, 16.271], [6.464, 5.551, 18.912], [6.494, 9.573, 14.549], [3.255, 2.779, 18.773], [6.61, 9.153, 22.496], [3.017, 4.059, 17.376], [3.069, 0.19, 18.687], [3.112, 9.156, 22.498], [8.735, 3.218, 17.492], [8.21, 5.675, 16.934], [10.211, 9.633, 15.955], [4.874, 1.935, 14.242], [4.856, 6.75, 20.493], [10.397, 5.585, 18.687], [3.352, 7.926, 17.917], [4.855, 2.752, 22.07], [10.108, 6.714, 22.454], [1.358, 9.475, 20.684], [3.108, 3.901, 22.507], [3.23, 9.367, 14.85], [6.606, 1.46, 22.44], [1.15, 3.163, 17.234], [3.109, 10.59, 20.964], [1.351, 1.504, 20.484], [6.61, 10.591, 20.967], [4.854, 1.5, 20.484], [0.913, 8.414, 17.253], [10.11, 10.594, 20.97], [10.11, 9.158, 22.502], [6.462, 2.658, 18.644], [4.859, 9.473, 20.678], [8.359, 1.504, 20.488], [4.86, 8.006, 22.074], [10.239, 4.548, 16.993], [8.349, 1.419, 18.399], [1.356, 2.752, 22.074], [7.947, 0.193, 13.108], [6.603, 3.901, 22.497], [2.786, 9.598, 16.871], [6.818, 4.209, 17.543], [1.473, 6.859, 18.316], [8.361, 8.007, 22.075], [7.718, 9.045, 12.157], [6.607, 5.341, 20.973], [3.107, 5.342, 20.98], [4.88, 6.699, 18.351], [1.256, 0.328, 16.481], [1.359, 8.008, 22.079], [10.106, 1.462, 22.445], [9.79, 4.982, 14.936], [6.478, 3.82, 15.483], [6.762, 1.364, 16.088], [10.108, 5.344, 20.981], [8.362, 6.752, 20.492], [0.271, 6.395, 13.916], [10.11, 0.719, 18.907], [6.598, 10.625, 18.67], [8.359, 4.226, 20.687], [8.363, 9.475, 20.682], [3.111, 5.536, 18.835], [3.109, 6.713, 22.45], [8.658, 10.455, 17.005], [3.104, 1.459, 22.435], [1.358, 4.228, 20.692], [6.612, 6.711, 22.445], [6.8, 9.823, 16.615], [1.56, 5.65, 16.648], [4.854, 4.224, 20.682], [8.357, 2.755, 22.074], [10.106, 3.903, 22.506], [4.765, 1.41, 18.372], [4.756, 10.401, 16.73], [1.354, 6.755, 20.496], [6.356, 7.749, 17.142], [9.418, 10.444, 14.368], [1.384, 1.506, 18.444], [4.729, 10.516, 14.574], [4.824, 5.283, 16.919], [2.251, 8.762, 13.345], [6.962, 7.835, 13.514], [5.234, 5.424, 14.926], [5.184, 3.33, 12.968], [7.878, 4.669, 14.426], [4.409, 5.141, 13.252], [8.587, 8.175, 15.946], [6.662, 8.138, 10.794], [6.269, 1.024, 12.263], [0.651, 8.221, 14.416]]}, "run_times": ["melt and quench of 2 cells with the learned potential PET-MAD, 64 runs (159 atoms): 2,486 to 4,878 s each on 4 vCPUs (AMD EPYC, Intel Xeon).", "r²SCAN relaxation, 127 runs (159 atoms): 87 to 1,360 s each on 16 vCPUs (AMD EPYC, Intel Xeon).", "HSE06 single point, 4 runs (159 atoms): 569 to 758 s each on 16 vCPUs (Intel Xeon)."]}